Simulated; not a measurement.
{"material": "amorphous SiO₂/largely crystalline HfO₂ with an oxide layer of 50% Po and 50% Y, at 3.6×10¹⁴ cations/cm²", "family": "thinner and thicker dipole layers between amorphous silica and largely crystalline hafnia", "design": {"dopant": "Y", "codopant": "Po", "share": 50, "cations": 4}, "added_cations_1e14_per_cm2": {"Po": 1.81, "Y": 1.81}, "method": "Learned potentials made this structure. NEP89 quenched the two films, and PET-MAD relaxed them, and then, with every mass set to 25 u, melted the middle of the stack at 5000 K, held it at 3200 K for 4.5 ps, cooled it to 1400 K in 9 ps and then to 100 K, and relaxed it. r²SCAN at 500 eV (PAW, Γ point, dipole correction) then relaxed it for up to 12 steps, towards 0.12 eV/Å. Atoms tagged 0 stayed where the potentials put them, and those tagged 2 moved as one body. The undoped stacks' and crystalline oxides' values were calculated beforehand in the DFT code, with the same PAW files. A threshold shift is the vacuum step of a blank, which is the same stack with a layer of HfO₂, less this stack's. The blank's layer has as many cations as this one. What HSE06 adds to the blank is taken from a blank with eight. No cell was tested for whether bonds still join the silica to the hafnia.", "check_against_measurements": "At this dose the method failed its check. With La, Al and Y, mean shifts from the blank were 0.165 V off, where predicting no shift gives 0.166, though the three came out in the measured order. From the stack with no layer, which wasn't the check's zero, they were 0.05 V off. The measured values were interpolated or scaled from other doses, and the other elements and quantities are unchecked at this one. No measured shift was compared for Po. Measured with Y alone, in other stacks: −0.14 V for 0.1 nm of its oxide, and −0.22 V for 0.7 nm (Zheng et al., IEEE Transactions on Electron Devices, 2022).", "limits": "There is no silicon channel, gate metal or fixed charge, and the layer was put at the interface by hand. The potentials have no explicit long-range electrostatics. PET-MAD's energies favour large dipoles more than r²SCAN's do, so it probably exaggerates differences between layers. The slab's free faces can set its gap. The melt's height is fixed by an assumed volume for each oxide, which the added thickness mostly repeats.", "note": "This is one small glass. Its step scatters from glass to glass by 0.6 to 1.2 V, depending on the layer, so only the mean of many is a prediction. A state's shares are as the DFT code divides it among the atoms, and another division would give other shares.", "zero_of_the_shifts": "The blank only adds HfO₂ to HfO₂, which should shift nothing, yet its vacuum step lies 0.21 ± 0.05 V from that of the stack with no layer, for an unknown cause. So the zero of these shifts is unsure by about that much, and those from the blank were mostly more negative than the measured ones.", "threshold_shift_of_all_cells_V": {"mean": -0.517, "standard_error": 0.073, "cells": 127, "mean_from_the_stack_with_no_layer": -0.297}, "r2SCAN": {"vacuum_step_hafnia_less_silica_eV": -0.958, "slab_gap_eV": 3.095, "highest_filled_state_shares": {"O": 0.94, "Si": 0.03, "Hf": 0.02, "Po": 0.0, "Y": 0.01}, "lowest_empty_state_shares": {"O": 0.43, "Si": 0.03, "Hf": 0.02, "Po": 0.5, "Y": 0.02}, "threshold_shift_V": -0.292, "largest_force_left_eV_per_angstrom": 1.347, "dopants": {"Po": {"effective_coordination_number": 4.04, "oxygen_bond_angstrom": 2.098, "share_of_its_oxygens_on_Si": 0.44, "share_of_its_oxygens_on_Hf": 0.56}, "Y": {"effective_coordination_number": 5.59, "oxygen_bond_angstrom": 2.278, "share_of_its_oxygens_on_Si": 0.23, "share_of_its_oxygens_on_Hf": 0.77}}, "Si_O_Si_bridges": 42, "oxygens_on_one_Si": 12, "O_O_bonds": 0}, "structure_from_the_learned_potentials": {"cell_angstrom": [10.5, 10.5, 28.0], "elements": "O O Si O O O O O O Si Si Si Si O O Si O Si O O O Si Si O O Si O O Si O O O O Si O Si Si O O Si O O O O O O O O Si O O O Si O O O O Si Si Si Si O Si Si O O O O O Si O O Hf O O Hf O Hf Hf O O O Hf Hf O O Hf O Hf O Hf O O O Hf O Hf O O O O O Hf O O O O O O O O O O O O O O O O Hf O O Hf Hf O O O Hf O O Hf Hf O O O Hf O O Hf Hf O Hf Hf Hf O O Po Y O O O O O Y Po", "tags": "11001001010010001110111011101010100111100110100101100101011000010011101021212121212121112222221211111221222211121111211111121122221122221221212211111111111", "positions_angstrom": [[10.093, 2.523, 12.932], [4.709, 8.525, 9.99], [0.344, 5.976, 6.245], [9.718, 9.804, 5.433], [1.721, 2.73, 10.315], [4.152, 6.838, 7.931], [7.251, 0.693, 5.317], [7.231, 5.752, 12.513], [0.529, 8.757, 7.552], [6.194, 8.902, 10.665], [0.458, 9.596, 8.924], [3.5, 6.407, 6.504], [6.029, 4.837, 11.988], [6.832, 5.11, 6.795], [0.654, 3.058, 7.976], [5.507, 4.121, 6.663], [6.776, 10.21, 9.83], [8.731, 7.291, 9.933], [8.252, 5.904, 9.12], [6.113, 8.684, 7.937], [2.879, 0.321, 12.057], [5.539, 3.484, 9.704], [8.693, 6.459, 12.721], [4.323, 5.068, 6.048], [9.436, 6.692, 11.294], [1.568, 9.919, 11.767], [4.215, 3.026, 10.538], [5.189, 3.599, 8.171], [0.617, 2.141, 9.302], [5.562, 2.706, 5.791], [1.994, 4.264, 12.842], [8.28, 10.356, 7.521], [6.018, 8.177, 14.812], [6.818, 10.139, 8.204], [4.544, 0.043, 5.401], [1.682, 8.87, 14.558], [4.163, 0.923, 12.919], [6.228, 8.943, 12.26], [9.619, 8.615, 9.487], [5.759, 1.071, 5.954], [3.595, 9.379, 7.552], [8.33, 7.793, 13.513], [6.705, 2.43, 10.025], [9.48, 6.137, 7.174], [1.549, 8.742, 12.913], [8.721, 3.647, 7.525], [3.735, 7.748, 5.542], [0.143, 0.237, 11.928], [0.486, 8.895, 5.918], [9.776, 2.12, 10.216], [7.249, 7.747, 10.322], [1.92, 6.02, 6.722], [4.563, 8.34, 8.356], [5.402, 1.04, 11.84], [1.916, 9.595, 5.473], [5.944, 4.919, 10.357], [0.292, 7.362, 5.348], [7.05, 8.833, 13.695], [6.702, 1.91, 11.579], [8.717, 0.44, 6.049], [3.476, 9.358, 5.923], [0.119, 4.393, 5.766], [10.071, 3.192, 6.76], [9.684, 1.533, 11.728], [9.642, 1.796, 6.048], [0.574, 0.648, 8.548], [1.502, 9.391, 10.198], [2.738, 7.716, 15.22], [8.11, 1.225, 11.922], [8.234, 5.179, 7.662], [0.174, 8.942, 15.188], [5.866, 0.78, 7.551], [6.487, 6.003, 21.156], [4.124, 5.535, 16.749], [4.739, 7.117, 20.865], [6.233, 6.359, 16.801], [6.486, 4.63, 22.628], [4.269, 4.226, 18.41], [1.24, 3.34, 22.256], [6.402, 5.629, 18.737], [2.989, 4.63, 22.627], [4.958, 7.992, 17.335], [8.239, 8.59, 22.252], [0.383, 3.979, 14.029], [1.241, 9.845, 20.669], [10.164, 8.929, 18.401], [7.948, 3.781, 18.642], [0.83, 1.129, 16.99], [2.987, 6.003, 21.153], [2.988, 9.88, 22.628], [9.988, 0.757, 21.152], [9.988, 4.633, 22.629], [2.989, 2.19, 22.683], [6.489, 7.439, 22.681], [1.235, 10.323, 18.46], [1.24, 4.594, 20.672], [9.77, 7.948, 16.716], [5.982, 2.973, 18.77], [1.716, 4.029, 15.554], [4.801, 0.11, 16.848], [5.967, 5.135, 15.007], [8.237, 4.595, 20.673], [8.239, 3.339, 22.256], [9.898, 3.878, 18.37], [9.989, 2.191, 22.68], [2.988, 7.439, 22.678], [4.739, 1.868, 20.865], [9.989, 7.442, 22.68], [7.062, 2.02, 15.356], [2.514, 10.151, 15.012], [7.553, 4.466, 16.81], [8.237, 9.844, 20.668], [8.039, 7.078, 16.729], [8.058, 1.826, 17.8], [4.494, 5.043, 12.5], [10.066, 0.847, 19.163], [8.238, 7.119, 20.864], [3.081, 0.514, 19.064], [4.676, 3.057, 16.61], [2.666, 6.884, 17.317], [3.131, 5.97, 19.041], [8.495, 9.805, 16.703], [6.019, 1.736, 17.14], [6.488, 0.754, 21.155], [4.824, 10.371, 13.945], [2.515, 3.375, 18.272], [9.988, 9.883, 22.622], [1.24, 8.59, 22.252], [4.738, 9.841, 20.671], [1.24, 1.871, 20.865], [8.419, 10.428, 18.534], [0.848, 3.124, 17.238], [4.739, 4.592, 20.67], [6.489, 2.189, 22.681], [6.489, 9.88, 22.627], [4.739, 8.587, 22.254], [0.74, 6.626, 17.014], [8.238, 1.87, 20.864], [2.988, 0.754, 21.156], [4.511, 9.608, 18.584], [1.238, 7.119, 20.863], [4.341, 9.235, 15.41], [9.988, 6.005, 21.156], [4.739, 3.338, 22.254], [7.794, 10.177, 14.105], [6.57, 3.329, 12.459], [2.818, 4.415, 11.031], [9.184, 0.703, 15.24], [2.602, 8.797, 17.991], [9.661, 5.512, 13.645], [9.822, 3.016, 15.516], [6.367, 0.155, 18.906], [3.852, 2.308, 13.635], [3.874, 4.091, 14.763], [7.647, 3.91, 14.858]]}, "structure_after_r2SCAN": {"cell_angstrom": [10.5, 10.5, 28.0], "elements": "O O Si O O O O O O Si Si Si Si O O Si O Si O O O Si Si O O Si O O Si O O O O Si O Si Si O O Si O O O O O O O O Si O O O Si O O O O Si Si Si Si O Si Si O O O O O Si O O Hf O O Hf O Hf Hf O O O Hf Hf O O Hf O Hf O Hf O O O Hf O Hf O O O O O Hf O O O O O O O O O O O O O O O O Hf O O Hf Hf O O O Hf O O Hf Hf O O O Hf O O Hf Hf O Hf Hf Hf O O Po Y O O O O O Y Po", "tags": "11001001010010001110111011101010100111100110100101100101011000010011101021212121212121112222221211111221222211121111211111121122221122221221212211111111111", "positions_angstrom": [[9.98, 2.831, 12.689], [4.623, 8.577, 9.964], [0.344, 5.976, 6.245], [9.718, 9.804, 5.433], [1.578, 2.464, 10.43], [4.152, 6.838, 7.931], [7.251, 0.693, 5.317], [6.944, 5.857, 12.6], [0.529, 8.757, 7.552], [6.097, 8.938, 10.623], [0.458, 9.596, 8.924], [3.5, 6.407, 6.504], [5.84, 4.854, 12.044], [6.832, 5.11, 6.795], [0.654, 3.058, 7.976], [5.507, 4.121, 6.663], [6.73, 10.241, 9.829], [8.647, 7.31, 9.977], [8.24, 5.909, 9.137], [6.113, 8.684, 7.937], [2.737, 0.247, 12.031], [5.436, 3.472, 9.723], [8.379, 6.575, 12.828], [4.323, 5.068, 6.048], [9.202, 6.786, 11.445], [1.361, 9.954, 11.75], [4.118, 2.901, 10.424], [5.189, 3.599, 8.171], [0.509, 2.114, 9.292], [5.562, 2.706, 5.791], [1.712, 4.55, 13.21], [8.28, 10.356, 7.521], [5.48, 8.369, 14.683], [6.818, 10.139, 8.204], [4.544, 0.043, 5.401], [1.158, 8.89, 14.47], [3.911, 1.054, 12.777], [5.955, 8.983, 12.203], [9.587, 8.585, 9.498], [5.759, 1.071, 5.954], [3.595, 9.379, 7.552], [7.943, 7.888, 13.68], [6.65, 2.479, 10.1], [9.48, 6.137, 7.174], [1.157, 8.744, 12.824], [8.721, 3.647, 7.525], [3.735, 7.748, 5.542], [0.012, 0.372, 11.878], [0.486, 8.895, 5.918], [9.583, 2.125, 10.082], [7.15, 7.778, 10.313], [1.92, 6.02, 6.722], [4.563, 8.34, 8.356], [5.282, 1.109, 11.908], [1.916, 9.595, 5.473], [5.764, 4.912, 10.418], [0.292, 7.362, 5.348], [6.64, 8.936, 13.687], [6.601, 1.981, 11.654], [8.717, 0.44, 6.049], [3.476, 9.358, 5.923], [0.119, 4.393, 5.766], [10.071, 3.192, 6.76], [9.566, 1.682, 11.653], [9.642, 1.796, 6.048], [0.574, 0.648, 8.548], [1.448, 9.377, 10.205], [2.201, 7.775, 15.178], [8.024, 1.316, 11.994], [8.234, 5.179, 7.662], [-0.324, 8.929, 15.112], [5.866, 0.78, 7.551], [5.648, 5.854, 21.04], [3.458, 5.558, 16.646], [3.899, 6.967, 20.749], [5.455, 6.426, 16.811], [5.646, 4.481, 22.512], [3.59, 4.188, 18.349], [0.4, 3.19, 22.14], [5.436, 5.746, 18.698], [2.15, 4.481, 22.511], [4.351, 8.118, 17.164], [7.399, 8.44, 22.136], [0.008, 4.087, 14.083], [0.401, 9.695, 20.554], [9.354, 8.661, 18.189], [7.446, 3.257, 18.715], [0.124, 0.935, 16.937], [2.147, 5.854, 21.038], [2.148, 9.731, 22.512], [9.149, 0.607, 21.036], [9.148, 4.483, 22.513], [2.149, 2.04, 22.567], [5.649, 7.29, 22.565], [0.408, 10.065, 18.383], [0.4, 4.445, 20.557], [9.021, 7.825, 16.362], [5.328, 2.836, 18.689], [1.273, 3.878, 15.666], [4.023, 0.182, 16.8], [5.43, 5.128, 15.142], [7.397, 4.445, 20.558], [7.399, 3.19, 22.14], [9.322, 3.511, 18.334], [9.149, 2.042, 22.564], [2.148, 7.29, 22.563], [3.899, 1.719, 20.75], [9.149, 7.293, 22.564], [6.484, 2.241, 15.314], [1.986, 10.218, 14.812], [6.996, 4.242, 17.119], [7.397, 9.695, 20.552], [7.374, 6.785, 16.48], [7.358, 1.491, 17.597], [4.338, 5.039, 12.606], [9.19, 0.582, 19.042], [7.398, 6.97, 20.749], [2.21, 0.37, 18.963], [4.006, 3.074, 16.521], [1.883, 6.78, 17.164], [2.283, 5.827, 18.888], [7.753, 9.574, 16.511], [5.317, 1.743, 16.993], [5.648, 0.604, 21.04], [4.352, 10.773, 14.073], [1.934, 3.162, 18.312], [9.148, 9.733, 22.506], [0.4, 8.44, 22.136], [3.898, 9.692, 20.555], [0.4, 1.722, 20.75], [7.613, 10.069, 18.385], [0.344, 2.901, 17.208], [3.9, 4.443, 20.555], [5.649, 2.04, 22.566], [5.649, 9.731, 22.511], [3.899, 8.438, 22.139], [0.008, 6.509, 16.733], [7.398, 1.721, 20.749], [2.148, 0.604, 21.041], [3.711, 9.584, 18.484], [0.398, 6.97, 20.748], [3.786, 9.373, 15.28], [9.148, 5.855, 21.041], [3.9, 3.189, 22.138], [7.289, 10.336, 14.041], [6.438, 3.385, 12.533], [2.694, 3.977, 11.403], [8.475, 0.823, 15.395], [1.86, 8.636, 17.919], [9.286, 5.67, 13.84], [9.31, 3.005, 15.426], [5.61, -0.012, 18.824], [3.353, 2.544, 13.072], [3.408, 4.195, 14.737], [7.225, 4.097, 15.132]]}, "run_times": ["melt and quench of 2 cells with the learned potential PET-MAD, 64 runs (155 atoms): 2,011 to 4,575 s each on 4 vCPUs (AMD EPYC, Intel Xeon).", "r²SCAN relaxation, 128 runs (155 atoms): 317 to 1,698 s each on 16 vCPUs (AMD EPYC, Intel Xeon).", "HSE06 single point, 4 runs (155 atoms): 602 to 861 s each on 16 vCPUs (AMD EPYC)."]}